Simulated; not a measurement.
{"formula": "Ba3Zn9Ga2", "space_group": "Immm", "property": "Bader charges", "method": {"name": "r²SCAN, with Bader's analysis of the density", "program": "our DFT code", "known_error": "In our tests on over 100 crystals, our DFT code's and VASP's mean charges of an element differed by 0.01 e in the median, and by about 0.3 e at most, in perchlorates, where our DFT code's match a calculation with all the electrons."}, "notes": ["Sites are numbered by element in the order of the structure's list, and are given only where an element's atoms differ by 0.05 e or more.", "A Bader charge is not an oxidation state: in a salt it's usually smaller, and in an alloy it also counts how the atoms share the space.", "Our own script averages the atoms' charges, and gives any maximum of the density on a bond between two like atoms of a non-metal or metalloid to those atoms.", "Electrons between the atoms, as in an electride, count as an atom's unless the density has a maximum there."], "caution": "The crystal's structure or ground state is in some doubt; see the notes after the results.", "values": {"mean_charges_e": {"Ba": 1.2, "Zn": -0.36, "Ga": -0.2}, "charges_of_unlike_sites_e": {"Zn1": -0.21, "Zn2": -0.31, "Zn3": -0.43}, "mean_basin_volumes_Å3": {"Ba": 28.8, "Zn": 22.5, "Ga": 20.7}}, "structure": {"cell": {"a": 4.337, "b": 8.174, "c": 18.628}, "sites": [["Ba", "2a", 0, 0, 0], ["Ba", "4i", 0, 0, 0.2535], ["Zn", "2d", 0.5, 0, 0.5], ["Zn", "8l", 0, 0.3352, 0.1185], ["Zn", "8l", 0, 0.3387, 0.3768], ["Ga", "4h", 0, 0.17, 0.5]], "relaxed_in": "r²SCAN", "starting_structure": "a calculated one from the Alexandria database"}, "ground_state": {"method": "r²SCAN", "program": "our DFT code", "energy_above_hull_meV_per_atom": 133, "magnetic_order": "none"}, "notes_on_the_results": {"notes": ["The remaining notes are on the crystal's structure and ground state.", "The crystal's relaxation moved far from the starting structure.", "Started from a learned potential's guess instead, DFT relaxes the crystal into another form, with space group Immm and 22.82 Å³ per atom, which is 17 meV per atom lower, and which the energy above the hull doesn't count."]}, "run_times": {"this_property": ["Our DFT code, r²SCAN single point with Bader charges (14 atoms, 288 k-points): 29 s on 16 vCPUs (Intel Xeon)."]}}